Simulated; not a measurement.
{"formula": "ZnWN2", "space_group": "P6_3/mmc", "property": "electronic permittivity and Born charges", "method": {"name": "HSE06 perturbation theory, with the ions held, on the structure from r²SCAN", "program": "dft", "known_error": "In our tests of HSE06 on 19 crystals without moments, the electronic permittivity was typically 2% from the measured one, and at worst 35% too low."}, "notes": ["The indices and the reflectance, at normal incidence, hold well below the gap and above the vibrations, and the polarisability is by Clausius and Mossotti's relation. A single permittivity is a mean over directions, and the single index and the reflectance follow from the mean electronic permittivity. The principal indices are listed lowest first, and the birefringence is their spread.", "Tensors have x along a and y in the plane of a and b, and a Born tensor is that of the atom at its site's listed position, with a row for each direction of the field.", "The structure's stability wasn't tested in HSE06.", "The values leave out spin–orbit coupling."], "caution": "Some of these results are doubtful; see the notes after them.", "structure": {"cell": {"a": 2.904, "c": 10.768}, "sites": [["Zn", "2a", 0, 0, 0], ["W", "2c", "1/3", "2/3", 0.25], ["N", "4f", "1/3", "2/3", 0.6294]], "relaxed_in": "r²SCAN", "starting_structure": "a calculated one from the Open Quantum Materials Database"}, "values": {"electronic_permittivity": 11.1, "refractive_index": 3.34, "principal_refractive_indices": [2.81, 3.572, 3.572], "birefringence": 0.763, "reflectance_below_the_gap": 0.29, "electronic_polarisability_Å3_per_formula_unit": 7.24, "electronic_permittivity_tensor": [[12.8, 0, 0], [0, 12.8, 0], [0, 0, 7.89]], "born_charges_e": [{"site": "Zn", "mean": 2.93, "tensor": [[2.56, 0, 0], [0, 2.56, 0], [0, 0, 3.68]]}, {"site": "W", "mean": 1.56, "tensor": [[1.79, 0, 0], [0, 1.79, 0], [0, 0, 1.09]]}, {"site": "N", "mean": -2.25, "tensor": [[-2.18, 0, 0], [0, -2.18, 0], [0, 0, -2.39]]}]}, "ground_state": {"method": "r²SCAN", "program": "dft", "energy_above_hull_meV_per_atom": 35, "magnetic_order": "none"}, "notes_on_the_results": {"notes": ["Where the gap without exact exchange is narrow or closed, as it is here, HSE06's electronic permittivity can be far off.", "The remaining notes are on the crystal's structure and ground state.", "Another structure of this formula, one built by analogy with a form of ZnMoN₂, in space group P6_3mc, lies 24 meV per atom below the crystal.", "In r²SCAN, a gap as narrow as this crystal's is often half the real one, or less."]}, "run_times": {"this_property": ["HSE06 single point (8 atoms, 72 k-points): 11 s on 16 vCPUs (AMD EPYC).", "HSE06 DFPT permittivity and Born charges with their ground state (8 atoms, 72 k-points, 576-point k-mesh for the field's response in a reduced basis, 784-point k-mesh for the sum of the electric susceptibility, 32-point k-mesh for the exact exchange in that response): 6.3 min on 16 vCPUs (AMD EPYC).", "Together these used 1.7 vCPU-hours."]}}